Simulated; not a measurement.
{"formula": "Cs2LiP", "space_group": "Cmcm", "property": "refractive index and optical absorption", "method": {"name": "r²SCAN+rVV10 by independent particles, moved to HSE06's gap, without excitons, local fields, phonons or spin–orbit coupling", "program": "dft", "known_error": "In our tests on 54 crystals with direct gaps over 1.2 eV, it missed the refractive index measured below the gap by 3% on average, while Abbe numbers were about a quarter too high, and absorption near the edge was often only half the measured."}, "notes": ["The onsets share the error of HSE06's gap. In our tests on 150 semiconductors to which it gave 1 to 4 eV, HSE06 missed the measured gap by 0.3 eV on average, and was up to about 1 eV too narrow in ionic ones.", "The remaining notes are on the crystal's structure and ground state.", "The gap in r²SCAN+rVV10 is typically 20 to 30% too narrow, by our tests."], "caution": "Some of these results are doubtful; see the notes after them.", "structure": {"cell": {"a": 11.03, "b": 7.836, "c": 6.354}, "sites": [["Cs", "8g", 0.1671, 0.3578, 0.25], ["Li", "4a", 0, 0, 0], ["P", "4c", 0, 0.7726, 0.25]], "relaxed_in": "r²SCAN+rVV10", "starting_structure": "a calculated one from the Alexandria database"}, "values": {"refractive_index_at_long_wavelengths": 2.45, "electronic_permittivity": 5.98, "refractive_index_at_589_nm": 3.08, "refractive_index_at_589_nm_by_polarisation": {"along a": 3.0, "along b": 3.18, "along c": 3.05}, "birefringence_at_long_wavelengths": 0.049, "birefringence_at_589_nm": 0.185, "abbe_number": null, "onset_of_direct_absorption_at_1_per_μm_eV": 2.16, "onset_above_band_gap_eV": 0.38, "onset_of_direct_absorption_at_10_per_μm_eV": 2.37, "direct_absorption_at_589_nm_per_μm": 0.63, "efficiency_of_an_ideal_solar_cell_0.5_μm_thick_by_direct_absorption_percent": 16.5}, "ground_state": {"method": "r²SCAN+rVV10", "program": "dft", "energy_above_hull_meV_per_atom": 0, "magnetic_order": "none"}, "notes_on_the_results": {"notes": ["Every transition is moved up by 0.23 eV, which makes the least direct gap 1.78 eV, as in HSE06. That is also its band gap.", "The transition across r²SCAN+rVV10's least direct gap, at Γ, is forbidden or nearly so: its Kane energy 2|p|²/m is under 0.01 eV. The first transition at that point whose mean Kane energy is 1 eV or more lies 0.46 eV higher.", "Direct absorption that is under 1 per μm, but can still matter in a thick piece, begins at the least direct gap of 1.78 eV.", "Some polarisation reaches 1 per μm at 2.05 eV, and at 2.26 eV all of them do, a spread of 0.21 eV. By axis, it is first reached at 2.05 eV along a, 2.17 eV along b and 2.26 eV along c.", "Up to 9 eV, the mean ε₂, smoothed by 0.1 eV, has a peak of 12 at 3.4 eV.", "Light of 589 nm lies above the direct gap, so the index there is the real part of a complex one, which we haven't tested and which can change fast with the wavelength. The mean index rises by 0.7265 from 656 to 486 nm, for an Abbe number of 2.9, which doesn't count, since the crystal absorbs at or near those wavelengths.", "Sunlight (AM1.5G) offers 20.1 mA/cm² above the band gap of 1.78 eV, of which a film 500 nm thick on a mirror, with no reflection at its front, absorbs 12.2. With only the radiative loss of a perfect absorber with that gap, a film's efficiency would be 16.5%."]}, "run_times": {"this_property": ["HSE06 single point with band energies (8 atoms, 36 k-points, bands at 4 k-points): 24 s on 16 vCPUs (Intel Xeon).", "r²SCAN+rVV10 single point with independent-particle optics (8 atoms, 72 k-points, 36-point k-mesh for the optics, 74 bands, k·p interpolation between the k-points): 41 s on 4 vCPUs (Intel Xeon).", "r²SCAN+rVV10 single point with independent-particle optics (8 atoms, 72 k-points, 1 k-point for the optics, 17 empty bands): 25 s on 4 vCPUs (Intel Xeon).", "Together these used 11 vCPU-minutes."]}}